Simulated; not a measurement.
{"formula": "KCa(CO3)F", "space_group": "P-6m2", "property": "Seebeck coefficient against doping and temperature", "of": {"carriers": "electrons"}, "method": {"name": "Boltzmann equation at a constant relaxation time, on r²SCAN's bands with spin–orbit coupling", "program": "The DFT code and BoltzTraP2 26.3.1", "known_error": "In our only tests with gaps over 1 eV in r²SCAN, on three oxides and TiCoSb, whose gaps reach 2.2 eV, it fell short of all 14 measured coefficients, typically by a third."}, "notes": ["BoltzTraP2 interpolated the bands from 72 k-points that symmetry leaves distinct, and misses further points near the edges by about 1 meV.", "Each mass is that of one parabolic band with as many electrons and the same conductivity or Seebeck coefficient.", "The values without an axis are for grains of all orientations side by side.", "While one sign of carrier conducts, the coefficient depends on how the relaxation time changes with energy, and not on its length. The second set of values has scattering in proportion to the density of states, which in doped crystals missed measurements by more, nearly always falling short, and sometimes had the wrong sign.", "The highest power factor is sought among the dopings of 10¹⁷ to 10²¹ per cm³ that give the coefficient the carriers' own sign, and leave the Fermi level within 0.5 eV of the gap.", "Doping only moves the Fermi level in the static crystal's bands, which is crude at 10²¹ per cm³. Phonon drag and polarons are left out, and whether the crystal can be so doped or so heated isn't calculated.", "The remaining notes are on the crystal's structure and ground state.", "The gap in r²SCAN is typically 20 to 30% too narrow, by our tests."], "caution": "Some of these results are doubtful; see the notes after them.", "structure": {"cell": {"a": 5.079, "c": 4.457}, "sites": [["K", "1a", 0, 0, 0], ["Ca", "1d", "1/3", "2/3", 0.5], ["C", "1f", "2/3", "1/3", 0.5], ["O", "3k", 0.8127, 0.1873, 0.5], ["F", "1c", "1/3", "2/3", 0]], "relaxed_in": "r²SCAN", "starting_structure": "a measured one from the Crystallography Open Database"}, "values": {"net_doping_per_cm3": [1e+18, 1e+19, 1e+20, 1e+21], "seebeck_coefficient_microvolt_per_K": {"300 K": [-431, -238, -82, null], "600 K": [-521, -325, -144, null], "900 K": [-574, -377, -189, null]}, "seebeck_coefficient_with_scattering_by_density_of_states_microvolt_per_K": {"300 K": [-382, -195, -57, null], "600 K": [-474, -279, -107, null], "900 K": [-526, -329, -146, null]}, "seebeck_coefficient_by_axis_microvolt_per_K": {"a": {"300 K": [-431, -238, -82, null], "600 K": [-520, -324, -144, null], "900 K": [-573, -376, -188, null]}, "c": {"300 K": [-432, -239, -83, null], "600 K": [-522, -326, -146, null], "900 K": [-576, -379, -191, null]}}, "conductivity_over_relaxation_time_1e18_per_ohm_m_s": {"300 K": [0.045, 0.45, 4.4, null], "600 K": [0.045, 0.45, 4.4, null], "900 K": [0.044, 0.44, 4.3, null]}, "conductivity_over_relaxation_time_by_axis_1e18_per_ohm_m_s": {"a": {"300 K": [0.042, 0.42, 4.1, null], "600 K": [0.042, 0.41, 4.1, null], "900 K": [0.041, 0.41, 4.0, null]}, "c": {"300 K": [0.051, 0.51, 5.1, null], "600 K": [0.051, 0.51, 5.0, null], "900 K": [0.05, 0.5, 5.0, null]}}, "fermi_level_above_the_conduction_band_bottom_eV": {"300 K": [-0.06, 0.0, 0.12, null], "600 K": [-0.18, -0.06, 0.1, null], "900 K": [-0.32, -0.14, 0.07, null]}, "conductivity_mass_in_electron_masses": {"300 K": [0.62, 0.62, 0.63, null], "600 K": [0.63, 0.63, 0.64, null], "900 K": [0.64, 0.64, 0.65, null]}, "seebeck_mass_in_electron_masses": {"300 K": [0.62, 0.62, 0.62, null], "600 K": [0.62, 0.62, 0.62, null], "900 K": [0.62, 0.62, 0.63, null]}, "highest_power_factor_over_relaxation_time_1e10_W_per_m_K2_s": {"300 K": 3.3, "600 K": 9.2, "900 K": 17}, "doping_at_that_power_factor_per_cm3": {"300 K": 4e+19, "600 K": 1e+20, "900 K": 2e+20}, "seebeck_coefficient_at_that_power_factor_microvolt_per_K": {"300 K": -131, "600 K": -132, "900 K": -133}, "gap_of_these_bands_eV": 4.97}, "ground_state": {"method": "r²SCAN", "program": "dft", "energy_above_hull_meV_per_atom": 0, "magnetic_order": "none"}, "notes_on_the_results": {"notes": ["The bands have a gap of 4.97 eV, against a gap of 4.97 eV without spin–orbit coupling.", "Within 0.3 eV of their bottom, the conduction bands have minima at Γ (one valley).", "A null Seebeck coefficient at one doping is where the Fermi level would lie over 0.5 eV beyond the gap, which wasn't calculated."]}, "run_times": {"this_property": ["r²SCAN+SOC single point with band energies, 2 runs (7 atoms, 5×5×5 k-mesh): 8 s (bands at 50 k-points) and 9 s (bands at 54 k-points) on 16 vCPUs (AMD EPYC).", "BoltzTraP2, band interpolation and Boltzmann transport (7 atoms, 2 bands, 72 irreducible k-points): 5 s on 4 vCPUs (AMD EPYC).", "BoltzTraP2, band interpolation and search for valleys (7 atoms, 2 bands, 72 irreducible k-points): 2 s on 4 vCPUs (AMD EPYC).", "Together these used 5.0 vCPU-minutes."]}}